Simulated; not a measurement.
{"material": "amorphous La₂Si₂O₇", "defect": "As in place of Si", "method": "These results are calculated by density functional theory, in the hybrid HSE06 unless a key names another functional. The film is modelled by 6 periodic cells, with no surface, which were chosen from 8 for a low energy, a wide gap and few dangling bonds. First the learned potential PET-MAD-S 1.6 quenched them from the melt at about 70 K/ps, with springs to keep hot anions from pairing. r²SCAN then aged each by keeping whichever of over 100 local disturbances lowered it, and r²SCAN+rVV10 relaxed it to zero stress. Plain r²SCAN then relaxed its atoms once more. Each site is a random Si atom of a cell. The film only relaxes about the defect, and isn't melted or annealed with it, so an impurity that was there during growth may be bonded otherwise. Our plane-wave PAW DFT code relaxed each charge at fixed volume and spin, first in r²SCAN (500 eV) from distorted starts and from the neighbouring charges' structures, and then in HSE06 (450 eV) from the best of those, at Γ. Spin–orbit coupling and zero-point motion are left out. Charged cells have Kumagai and Oba's correction, and vertical levels that of Gake et al., both in our own code, with the film's dielectric constants from perturbation theory in r²SCAN, at Γ in one to three of its cells.", "known_error": "In our tests, mostly on vacancies, H and main-group guests in oxides and nitrides, a site's thermodynamic level in HSE06 moved by 0.05 eV in VASP at the same structures (root mean square), by 0.2 in a cell four times as large, and by 0.2 with 60% more starts, which moved a mean of six sites by 0.1. Most hardly moved, and a few by 1 eV or more. Those starts moved HSE06's vertical levels by 0.4 eV, and formation energies in both HSE06 and r²SCAN by 0.2, apart from two sites in Si₃N₄. Where we compared them, HSE06's gaps of such cells lay from about 1.5 eV under measured ones (SiO₂ and AlN) to about 1 over (Nb₂O₅), so whether a level near an edge is in a real film's gap isn't settled.", "check_against_measurements": "In HSE06, eleven vertical levels in amorphous oxides were 0.9 eV from measured absorption, photoemission and detrapping energies (root mean square), which misses our bar of 0.6, though an absorption also has the attraction that these leave out. The error in a change was 1.2 eV, against 2.1 for predicting none. HSE06's thermodynamic levels in two silicate glasses failed against redox potentials in melts: under 80% of pairs were in order, and changes were worse than predicting none. A melt compensates each charge and these cells don't, and the errors follow the defect's charge, by about 1 eV for each unit.", "definitions": "A level is the Fermi level at which two relaxed charges are equal in energy, whatever barrier lies between them. A vertical level keeps the atoms of its first charge, and has no attraction between electron and hole. Each method's edges are its own highest filled and lowest empty levels of the same cell with nothing added. They can be tail states, and they and the film's own traps can lie on the miscoordinated atoms that a fast quench leaves. U is the level at which a charge gains an electron less that at which it loses one. It is given only at sites where every carrier is on or beside the defect, and the spin on the As changes in both steps with no bond between anions made or broken, so its mean needn't be the difference of the mean levels. A carrier counts as spread if under about half of it lies in a sphere of 15 atoms' volume. So small a cell can't hold a shallow, hydrogen-like state. A state with no unpaired electron is spin-restricted. Each method has its own state of each charge, which is the lowest that it found, except that one with a spread carrier has to be 0.7 eV lower to count, and one with a carrier trapped elsewhere 0.5 eV. Charges that weren't tried can be lower, as the film itself can trap further carriers. A bond is any contact within 0.45 Å of the covalent radii's sum that no third atom bridges at over 80°. Formation energies have the Fermi level at the method's own valence edge, and exchange atoms with black As and Si. They leave out what the glass itself gained, where undoing the defect shows a gain. If the As held all the change, its formal valence would be the charge plus 4. An atom's spin or share is that in its Voronoi cell.", "charges_tried": ["+1", "0", "−1"], "site": "6 of 6", "place_angstrom": [1.53, 5.15, 11.66], "bonds_of_the_Si_that_was_there_in_r2scan": "O at 1.60, O at 1.63, O at 1.64, O at 1.64 Å", "the_host_cells_atoms_by_number_of_bonds_in_r2scan": {"La": {"6": 3, "7": 9, "8": 8}, "O": {"2": 5, "3": 45, "4": 20}, "Si": {"4": 20}}, "structure_before_relaxing_made_from_the_r2scan_host": {"lattice_angstrom": [[11.977, -0.311, 0.285], [-0.309, 11.547, -0.32], [0.277, -0.315, 11.584]], "positions_angstrom": {"La1": [6.48, 7.74, 9.42], "La2": [6.66, 2.02, 5.07], "La3": [6.73, 9.96, 1.28], "La4": [5.47, 8.17, 4.59], "La5": [9.79, 0.38, -0.18], "La6": [0.75, 9.2, 0.28], "La7": [9.28, 1.43, 8.03], "La8": [9.36, 7.27, 3.29], "La9": [0.95, -0.21, 9.03], "La10": [10.35, 4.17, 1.32], "La11": [0.18, 10.12, 3.99], "La12": [3.38, 5.8, 7.99], "La13": [4.55, 1.27, 8.06], "La14": [1.19, 6.81, 2.99], "La15": [9.71, 8.81, 7.21], "La16": [10.14, 1.26, 3.69], "La17": [2.3, 3.26, 2.92], "La18": [10.43, 4.46, 5.61], "La19": [10.85, 5.68, 9.47], "La20": [4.13, 1.22, 0.53], "O21": [10.9, 0.72, 9.35], "O22": [4.3, 6.11, 5.93], "O23": [7.11, 6.42, 4.7], "O24": [6.88, 0.84, 7.22], "O25": [5.88, 3.31, 6.88], "O26": [1.76, 9.28, 9.64], "O27": [8.2, 0.31, 10.0], "O28": [4.76, 9.42, 2.6], "O29": [12.27, -0.19, 2.82], "O30": [6.24, 9.87, 10.7], "O31": [9.47, 3.77, 10.65], "O32": [1.03, 2.46, 6.84], "O33": [11.06, 7.54, 11.03], "O34": [10.6, 5.21, 3.43], "O35": [10.61, 9.65, 9.42], "O36": [6.36, 10.16, 8.28], "O37": [7.37, 7.7, 7.06], "O38": [9.0, 10.79, 2.36], "O39": [4.6, 4.47, 3.8], "O40": [3.07, 10.6, 7.9], "O41": [2.05, 1.42, 4.75], "O42": [12.03, 2.73, 4.66], "O43": [4.12, 8.09, 8.87], "O44": [1.0, 4.77, 1.53], "O45": [1.9, 1.77, 1.2], "O46": [6.54, 0.85, 1.4], "O47": [1.96, 8.95, 2.43], "O48": [4.11, 1.54, 3.18], "O49": [1.06, 5.03, 7.97], "O50": [8.48, 10.72, 6.93], "O51": [2.17, 5.01, 4.57], "O52": [11.52, 7.1, 7.72], "O53": [6.55, 3.22, 2.64], "O54": [7.26, 5.24, 10.86], "O55": [7.47, 9.0, 3.43], "O56": [11.27, 1.8, 1.48], "O57": [9.02, 2.71, 5.3], "O58": [3.42, 3.42, 8.47], "O59": [4.2, 3.59, 1.38], "O60": [4.5, 0.99, 5.71], "O61": [8.79, 9.69, -0.13], "O62": [8.8, 2.25, 1.72], "O63": [9.44, 6.7, 5.76], "O64": [9.03, 7.57, 9.39], "O65": [5.59, 0.6, 10.04], "O66": [7.43, 3.43, 8.99], "O67": [1.95, 6.67, 11.94], "O68": [12.51, -0.58, 11.76], "O69": [2.17, 8.09, 7.31], "O70": [0.2, 9.83, 6.65], "O71": [2.98, 1.52, 10.12], "O72": [0.68, 7.87, 5.06], "O73": [5.75, 5.52, 8.5], "O74": [10.85, 3.44, 7.93], "O75": [9.69, 9.52, 4.64], "O76": [3.6, 6.93, 3.56], "O77": [2.86, 10.77, 3.8], "O78": [0.92, 2.81, 9.33], "O79": [5.92, 5.64, 1.75], "O80": [5.99, 10.03, 5.71], "O81": [2.6, 4.29, 10.76], "O82": [3.07, 10.71, 0.98], "O83": [12.04, 4.78, 11.23], "O84": [7.89, 5.05, 6.98], "O85": [8.52, 6.01, 1.39], "O86": [11.41, 8.09, 2.69], "O87": [8.15, 0.09, 4.7], "O88": [11.52, 0.4, 5.7], "O89": [6.63, 7.78, 0.38], "O90": [7.19, 2.75, 11.6], "Si91": [0.62, 1.9, 5.38], "Si92": [2.9, 9.1, 8.48], "Si93": [7.22, 2.29, 1.43], "Si94": [6.64, 4.35, 7.83], "Si95": [7.87, 3.77, 10.53], "Si96": [0.68, 8.25, 6.63], "Si97": [6.78, -0.47, 9.98], "Si98": [7.84, 6.48, 6.12], "Si99": [3.25, 9.93, 2.38], "Si100": [8.46, 10.24, 3.81], "Si101": [5.3, 4.27, 2.32], "Si102": [7.05, 6.28, 0.76], "Si103": [0.5, 1.01, 1.19], "Si104": [9.93, 8.52, 10.4], "Si105": [0.46, 3.54, 7.94], "Si106": [3.66, 5.65, 4.53], "Si107": [6.85, 10.77, 6.81], "Si108": [3.55, 0.76, 4.46], "Si109": [2.51, 3.01, 9.75], "As110": [1.53, 5.15, 11.66]}}, "gap_in_hse06_ev": 5.77, "gap_in_r2scan_ev": 4.46, "levels": [{"charges": "+1/0", "above_valence_edge_in_hse06_ev": 3.75, "below_conduction_edge_in_hse06_ev": 2.01, "above_valence_edge_in_r2scan_ev": 2.72}, {"charges": "0/−1", "above_valence_edge_in_hse06_ev": 2.11, "below_conduction_edge_in_hse06_ev": 3.65, "above_valence_edge_in_r2scan_ev": 1.25}, {"charges": "+1/−1", "above_valence_edge_in_hse06_ev": 2.93, "below_conduction_edge_in_hse06_ev": 2.83, "above_valence_edge_in_r2scan_ev": 1.99}], "vertical_levels": [{"from_charge": "0", "to_charge": "+1", "above_valence_edge_in_hse06_ev": 1.01, "below_conduction_edge_in_hse06_ev": 4.76}, {"from_charge": "0", "to_charge": "−1", "above_valence_edge_in_hse06_ev": 4.59, "below_conduction_edge_in_hse06_ev": 1.18}], "u_by_charge_in_hse06_ev": {"0": -1.64}, "gained_by_the_glass_itself_in_hse06_ev": 0.03, "gained_by_the_glass_itself_in_r2scan_ev": 0.08, "states_in_hse06": [{"charge": "+1", "unpaired_electrons": 0, "lowest_of_the_charges_tried_at_fermi_levels": "below 2.93 eV", "formation_energy_in_r2scan_ev": 3.67, "correction_included_in_hse06_ev": 0.21, "bonds_of_the_added_As": "O at 1.65, O at 1.68, O at 1.68, O at 1.70 Å", "unpaired_electrons_tried_in_either_method": [0], "starts": {"HSE06": 1, "r²SCAN": 11}, "largest_force_ev_per_angstrom": 0.023}, {"charge": "0", "unpaired_electrons": 1, "carriers": "on or beside the defect", "formation_energy_in_r2scan_ev": 6.4, "bonds_of_the_added_As": "O at 1.72, O at 1.77, O at 1.79, O at 1.88 Å", "atoms_with_most_spin": [{"atom": "As110", "spin": 0.37}, {"atom": "O81", "spin": 0.24, "from_the_added_atom_angstrom": 1.9, "bonds": "Si at 1.63, As at 1.88 Å"}, {"atom": "O67", "spin": 0.16, "from_the_added_atom_angstrom": 1.7, "bonds": "As at 1.72, La at 2.46, La at 2.51 Å"}, {"atom": "O83", "spin": 0.14, "from_the_added_atom_angstrom": 1.8, "bonds": "As at 1.79, La at 2.28, La at 2.36 Å"}], "unpaired_electrons_tried_in_either_method": [1], "starts": {"HSE06": 1, "r²SCAN": 19}, "largest_force_ev_per_angstrom": 0.008, "relaxed_positions_of_atoms_that_moved_over_0.15_angstrom": {"La4": [5.58, 8.11, 4.51], "La5": [9.81, 0.63, -0.32], "La6": [0.66, 9.39, 0.23], "La7": [9.2, 1.62, 7.93], "La8": [9.37, 7.1, 3.43], "La9": [0.88, -0.2, 8.9], "La11": [-0.06, 10.12, 3.79], "La14": [1.24, 6.9, 2.8], "La16": [10.06, 1.38, 3.89], "La18": [11.46, 5.0, 5.79], "La19": [10.44, 5.78, 9.63], "O21": [10.92, 0.86, 9.26], "O29": [12.68, -0.48, 2.47], "O31": [9.43, 3.62, 10.69], "O32": [0.82, 2.17, 7.01], "O33": [10.97, 7.71, 11.08], "O34": [10.83, 5.2, 3.45], "O35": [10.49, 9.77, 9.43], "O37": [7.5, 7.53, 7.2], "O38": [9.82, 10.69, 2.93], "O40": [3.02, 10.53, 7.76], "O41": [2.12, 1.6, 4.81], "O42": [12.03, 2.79, 4.84], "O44": [1.04, 4.88, 1.32], "O45": [1.94, 1.84, 1.04], "O49": [1.24, 4.82, 7.26], "O51": [2.09, 5.11, 4.38], "O52": [11.48, 6.94, 7.83], "O55": [7.66, 8.96, 3.16], "O56": [11.35, 1.78, 1.68], "O57": [8.87, 2.32, 5.63], "O61": [8.82, 9.97, 0.02], "O63": [9.54, 6.46, 5.89], "O64": [8.91, 7.73, 9.58], "O67": [2.01, 6.86, 11.94], "O68": [12.45, -0.4, 11.58], "O70": [0.07, 9.68, 6.62], "O71": [2.81, 1.37, 9.89], "O72": [0.55, 7.55, 5.15], "O74": [10.88, 3.66, 7.96], "O75": [9.5, 9.21, 4.91], "O78": [0.94, 3.18, 9.37], "O80": [6.24, 9.85, 5.7], "O81": [2.88, 3.98, 10.9], "O82": [3.3, 10.77, 0.96], "O83": [11.84, 4.98, 11.25], "O84": [7.79, 4.92, 7.05], "O87": [8.06, -0.05, 4.37], "O88": [11.63, 0.33, 5.5], "Si96": [0.58, 8.13, 6.67], "Si98": [7.94, 6.32, 6.22], "Si100": [8.6, 10.12, 3.86], "Si104": [9.84, 8.73, 10.52], "As110": [1.61, 5.3, 11.32]}}, {"charge": "−1", "unpaired_electrons": 0, "carriers": "on or beside the defect", "lowest_of_the_charges_tried_at_fermi_levels": "above 2.93 eV", "formation_energy_in_r2scan_ev": 7.64, "correction_included_in_hse06_ev": 0.01, "bonds_of_the_added_As": "O at 1.70, O at 1.76, O at 1.81, La at 3.29 Å", "other_minima": [{"uncorrected_energy_over_this_in_hse06_ev": 0.13, "unpaired_electrons": 0}], "unpaired_electrons_tried_in_either_method": [0, 2], "starts": {"HSE06": 2, "r²SCAN": 33}, "largest_force_ev_per_angstrom": 0.04, "relaxed_positions_of_atoms_that_moved_over_0.15_angstrom": {"La3": [6.52, 9.99, 1.28], "La4": [5.63, 8.12, 4.58], "La5": [9.82, 0.62, -0.28], "La6": [0.61, 9.31, 0.27], "La7": [9.18, 1.65, 7.97], "La8": [9.34, 7.07, 3.41], "La10": [10.76, 4.15, 1.49], "La11": [-0.08, 10.07, 3.8], "La12": [3.36, 5.8, 7.8], "La14": [1.33, 6.83, 2.81], "La16": [10.02, 1.42, 3.92], "La18": [11.41, 5.0, 5.8], "La19": [10.42, 5.76, 9.67], "O22": [4.4, 6.2, 5.82], "O23": [7.28, 6.41, 4.75], "O25": [5.69, 3.29, 6.92], "O28": [4.77, 9.43, 2.81], "O29": [12.7, -0.64, 2.43], "O31": [9.43, 3.61, 10.48], "O32": [0.91, 2.09, 7.01], "O33": [10.92, 7.7, 11.09], "O34": [10.57, 5.12, 3.59], "O35": [10.49, 9.76, 9.45], "O37": [7.41, 7.57, 7.15], "O38": [9.83, 10.71, 2.93], "O41": [2.1, 1.59, 4.72], "O42": [12.0, 2.79, 4.92], "O44": [0.86, 4.75, 1.93], "O47": [2.04, 8.99, 2.29], "O48": [4.25, 1.55, 3.26], "O49": [1.27, 4.76, 7.23], "O50": [8.53, 10.87, 6.89], "O52": [11.51, 6.93, 7.87], "O54": [7.41, 5.26, 10.81], "O55": [7.66, 8.98, 3.14], "O56": [11.41, 1.69, 1.76], "O57": [8.77, 2.3, 5.65], "O58": [3.44, 3.53, 8.65], "O61": [8.79, 9.97, 0.02], "O63": [9.53, 6.52, 6.01], "O64": [8.88, 7.75, 9.55], "O66": [7.22, 3.36, 9.05], "O68": [12.47, -0.4, 11.59], "O70": [0.03, 9.67, 6.63], "O72": [0.53, 7.55, 5.16], "O74": [10.9, 3.58, 7.88], "O75": [9.48, 9.22, 4.9], "O76": [3.73, 6.96, 3.46], "O78": [0.9, 3.12, 9.34], "O80": [6.19, 9.94, 5.7], "O81": [2.48, 4.12, 11.09], "O82": [3.5, 10.75, 1.02], "O83": [11.98, 5.01, 11.19], "O84": [7.74, 4.94, 7.07], "O85": [8.61, 6.11, 1.33], "O87": [8.04, -0.04, 4.33], "O88": [11.63, 0.31, 5.48], "Si94": [6.47, 4.31, 7.87], "Si96": [0.57, 8.14, 6.68], "Si98": [7.92, 6.34, 6.23], "Si100": [8.61, 10.14, 3.83], "Si104": [9.81, 8.72, 10.51], "As110": [1.71, 5.7, 10.65]}}]}